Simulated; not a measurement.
{"formula": "Tl2Sn2S3", "space_group": "C2/c", "property": "surface energy and band edges", "of": {"face": "(2 0 -1)", "termination": "TlSnS, with S at 0.15 Å beneath it as cut"}, "method": {"name": "r²SCAN+rVV10 on a slab, with HSE06 for the band edges that are marked so", "program": "dft", "known_error": "In our tests on ten faces, ionisation energies were on average 0.4 eV off in HSE06 and 0.8 in r²SCAN, and up to 1.1 and 1.7 too low (MgO), and seven faces' affinities 0.3 and 0.4 eV off on average, and up to 0.9 and 1.2; the surface energy is untested."}, "notes": ["The cut breaks 3.0 Sn–S (2.76 Å) and 3.0 Tl–S (2.95 Å) bonds per nm², besides 3.0 Sn–S (3.04 Å) and 1.5 Tl–Tl (3.71 Å) contacts, for the two new faces together.", "The slab is bare and stoichiometric. A learned potential (PET-OMat) chose its cut and starting positions, from which r²SCAN+rVV10 relaxed it, with its middle held. A reconstruction may have been missed.", "The remaining notes are on the crystal's structure and ground state.", "Without spin–orbit coupling, a narrow gap in r²SCAN+rVV10 of a compound of Sb, Te, Hg or Tl can be too wide as well as too narrow."], "structure": {"cell": {"a": 14.218, "b": 7.952, "c": 7.044, "beta": 106.02}, "sites": [["Tl", "8f", 0.1181, 0.1061, 0.015], ["Sn", "8f", 0.1202, 0.369, 0.4569], ["S", "4e", 0, 0.5877, 0.25], ["S", "8f", 0.2262, 0.4186, 0.1874]], "relaxed_in": "r²SCAN+rVV10", "starting_structure": "a calculated one from the Materials Project", "slab": {"atoms": 42, "thickness_A": 17.0, "surface_cell": {"a": 7.95, "b": 9.4, "gamma": 115.0}}}, "values": {"surface_energy_J_per_m2": 0.32, "ionisation_energy_eV": 4.53, "electron_affinity_eV": 3.71, "ionisation_energy_hse06_eV": 4.63, "electron_affinity_hse06_eV": 3.55, "gap_at_face_eV": 0.82, "tensile_surface_stress_averaged_over_directions_N_per_m": 0.3, "outer_atoms_move_out_from_slab_middle_A": {"S": -0.01, "Tl": 0.15, "Sn": -0.35}}, "ground_state": {"method": "r²SCAN+rVV10", "program": "dft", "energy_above_hull_meV_per_atom": 0, "magnetic_order": "none"}, "notes_on_the_results": {"notes": ["The values leave out spin–orbit coupling, which takes the crystal's gap from 0.82 to 0.75 eV, and can move both band edges."]}, "run_times": {"this_property": ["The learned potential PET-OMat, first guess at the structure, which DFT may not use (14 atoms): 9 s on 4 vCPUs (AMD EPYC).", "The learned potential PET-OMat, screening and relaxations of candidate slabs, 3 runs (at most 128 atoms): from 75 s (1 face) to 9.9 min (15 faces) on 16 vCPUs (AMD EPYC), summing to 13 min.", "r²SCAN+rVV10 relaxation in a fixed cell, 8 runs (cell with vacuum): from 16 s (28 atoms, 9 k-points, 8 steps) to 88 s (42 atoms, 12 k-points, 7 steps) on 16 vCPUs, summing to 6.8 min.", "r²SCAN+rVV10 single point, 15 runs: from 5 s (14 atoms, 80 k-points) to 49 s (42 atoms, 16 k-points, cell with vacuum) on 16 vCPUs, summing to 4.8 min.", "r²SCAN+rVV10 single point with band energies, 4 runs (42 atoms, cell with vacuum): from 29 s (16 k-points, bands at 16 k-points) to 89 s (16 k-points, bands at 20 k-points) on 16 vCPUs, summing to 3.9 min.", "r²SCAN+rVV10 single point with band energies, 2 runs (14 atoms, bands at 1 k-point): 16 s (48 k-points) and 32 s (50 k-points) on 4 vCPUs (Intel Xeon).", "HSE06 single point with band energies (14 atoms, 48 k-points, bands at 2 k-points): 50 s on 16 vCPUs (Intel Xeon).", "HSE06 single point, 4 runs (28 atoms, cell with vacuum): from 46 s (6 k-points) to 2.2 min (9 k-points) on 16 vCPUs, summing to 6.4 min.", "Together these used 9.5 vCPU-hours.", "These runs were for 4 cuts of its faces together."]}}